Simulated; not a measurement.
{"formula": "LiLa2NbO6", "space_group": "P2_1/c", "property": "Seebeck coefficient against doping and temperature", "of": {"carriers": "electrons"}, "method": {"name": "Boltzmann equation at a constant relaxation time, on r²SCAN's bands with spin–orbit coupling", "program": "The DFT code and BoltzTraP2 26.3.1", "known_error": "In our only tests with gaps over 1 eV in r²SCAN, on three oxides and TiCoSb, whose gaps reach 2.2 eV, it fell short of all 14 measured coefficients, typically by a third."}, "notes": ["BoltzTraP2 interpolated the bands from 225 k-points that symmetry leaves distinct, and misses further points near the edges by about 2 meV.", "Each mass is that of one parabolic band with as many electrons and the same conductivity or Seebeck coefficient.", "The values without an axis are for grains of all orientations side by side. In so low a symmetry the axes are the conductivity's principal ones, which are found anew at each doping and temperature.", "While one sign of carrier conducts, the coefficient depends on how the relaxation time changes with energy, and not on its length. The second set of values has scattering in proportion to the density of states, which in doped crystals missed measurements by more, nearly always falling short, and sometimes had the wrong sign.", "Doping only moves the Fermi level in the static crystal's bands, which is crude at 10²¹ per cm³. Phonon drag and polarons are left out, and whether the crystal can be so doped or so heated isn't calculated.", "The remaining notes are on the crystal's structure and ground state.", "In a wide-gap oxide of Ti, V, Nb, Ta, Mo or W, the gap in r²SCAN is typically 0 to 15% below the measured edge of absorption, by our tests."], "caution": "Some of these results are doubtful; see the notes after them.", "values": {"net_doping_per_cm3": [1e+18, 1e+19, 1e+20, 1e+21], "seebeck_coefficient_microvolt_per_K": {"300 K": [-628, -430, -241, -102], "600 K": [-740, -542, -346, -165], "900 K": [-789, -591, -393, -200]}, "seebeck_coefficient_with_scattering_by_density_of_states_microvolt_per_K": {"300 K": [-550, -352, -164, -23], "600 K": [-655, -457, -261, -86], "900 K": [-718, -520, -323, -136]}, "seebeck_coefficient_by_axis_microvolt_per_K": {"best conducting": {"300 K": [-631, -433, -244, -104], "600 K": [-738, -540, -344, -161], "900 K": [-784, -586, -388, -194]}, "second": {"300 K": [-632, -435, -246, -106], "600 K": [-748, -550, -354, -174], "900 K": [-797, -599, -401, -208]}, "third": {"300 K": [-610, -412, -222, -85], "600 K": [-730, -532, -337, -166], "900 K": [-792, -594, -397, -209]}}, "conductivity_over_relaxation_time_1e18_per_ohm_m_s": {"300 K": [0.01, 0.099, 0.95, 7.3], "600 K": [0.0067, 0.067, 0.66, 5.6], "900 K": [0.0048, 0.048, 0.47, 4.2]}, "conductivity_over_relaxation_time_by_axis_1e18_per_ohm_m_s": {"best conducting": {"300 K": [0.017, 0.17, 1.6, 13], "600 K": [0.012, 0.12, 1.1, 9.5], "900 K": [0.0081, 0.081, 0.8, 7.0]}, "second": {"300 K": [0.0082, 0.081, 0.79, 6.2], "600 K": [0.0058, 0.058, 0.57, 4.9], "900 K": [0.0043, 0.043, 0.42, 3.9]}, "third": {"300 K": [0.0049, 0.048, 0.45, 2.8], "600 K": [0.0029, 0.029, 0.28, 2.2], "900 K": [0.002, 0.02, 0.2, 1.8]}}, "fermi_level_above_the_conduction_band_bottom_eV": {"300 K": [-0.12, -0.06, 0.0, 0.1], "600 K": [-0.32, -0.2, -0.08, 0.06], "900 K": [-0.55, -0.37, -0.19, 0.0]}, "conductivity_mass_in_electron_masses": {"300 K": [2.8, 2.8, 3.0, 3.9], "600 K": [4.2, 4.2, 4.3, 5.1], "900 K": [5.9, 5.9, 6.0, 6.7]}, "seebeck_mass_in_electron_masses": {"300 K": [2.8, 2.8, 2.9, 3.7], "600 K": [3.4, 3.4, 3.4, 3.5], "900 K": [3.3, 3.3, 3.3, 3.2]}, "highest_power_factor_over_relaxation_time_1e10_W_per_m_K2_s": {"300 K": 7.7, "600 K": 15, "900 K": 17}, "doping_at_that_power_factor_per_cm3": {"300 K": 7e+20, "600 K": 9e+20, "900 K": 1e+21}, "seebeck_coefficient_at_that_power_factor_microvolt_per_K": {"300 K": -116, "600 K": -171, "900 K": -200}, "gap_of_these_bands_eV": 3.95}, "structure": {"cell": {"a": 5.62, "b": 5.776, "c": 9.712, "beta": 125.07}, "sites": [["Li", "2a", 0, 0, 0], ["La", "4e", 0.238, 0.0509, 0.7482], ["Nb", "2d", 0.5, 0, 0.5], ["O", "4e", 0.1677, 0.1901, 0.454], ["O", "4e", 0.2603, 0.7156, 0.4482], ["O", "4e", 0.3531, 0.0311, 0.2596]], "relaxed_in": "r²SCAN", "starting_structure": "a calculated one from the Open Quantum Materials Database"}, "ground_state": {"method": "r²SCAN", "program": "dft", "energy_above_hull_meV_per_atom": 5, "magnetic_order": "none"}, "notes_on_the_results": {"notes": ["The bands have a gap of 3.95 eV, against a gap of 3.95 eV without spin–orbit coupling. r²SCAN puts empty f bands too low and filled ones too high, so these results would be unreliable if the narrow f bands of La lay near a band edge, which this calculation doesn't tell.", "Within 0.3 eV of their bottom, the conduction bands have minima at Γ (one valley), at the zone-boundary point k = (0.5, 0, 0) (one valley, 0.13 eV higher) and at the zone-boundary point k = (0.5, 0.5, −0.5) (one valley, 0.18 eV higher). Here k is in the reciprocal axes of the conventional cell. Valleys with a barrier of under 15 meV between them count as one.", "The highest power factor is sought among the dopings of 10¹⁷ to 10²¹ per cm³ that give the coefficient the carriers' own sign, and leave the Fermi level within 0.5 eV of the gap. At 900 K it is still rising at one of those limits."]}, "run_times": {"this_property": ["r²SCAN+SOC single point with band energies, 2 runs (20 atoms, 36 k-points): 25 s (bands at 48 k-points) and 63 s (bands at 217 k-points) on 16 vCPUs (AMD EPYC).", "BoltzTraP2, band interpolation and Boltzmann transport (20 atoms, 21 bands, 225 irreducible k-points): 9 s on 4 vCPUs (AMD EPYC).", "BoltzTraP2, band interpolation and search for valleys (20 atoms, 21 bands, 225 irreducible k-points): 3 s on 4 vCPUs (AMD EPYC).", "Together these used 24 vCPU-minutes."]}}